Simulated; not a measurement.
{"formula": "MnIn2AlS6", "space_group": "C2/c", "property": "band gap", "method": {"name": "HSE06, without phonons or spin–orbit coupling", "program": "dft", "known_error": "In our tests on 44 magnetic insulators of 3d metals, HSE06 missed the measured gap, mostly an edge of absorption, by 0.7 eV on average, and was usually too wide."}, "notes": ["Whether the gap is direct is judged in the zone of the magnetic cell, which is twice as large as the crystal's primitive cell and folds its bands.", "HSE06 with spin–orbit coupling isn't set up here for magnets.", "Spin–orbit coupling, which is left out, may change this gap.", "The remaining notes are on the crystal's structure and ground state.", "r²SCAN can choose the wrong magnetic order, or give one to a crystal that really has none."], "caution": "The crystal's structure or ground state is in some doubt; see the notes after the results.", "structure": {"cell": {"a": 11.94, "b": 10.813, "c": 6.6, "beta": 95.35}, "sites": [["Mn", "4e", 0, 0.0855, 0.25], ["In", "8f", 0.1824, 0.4018, 0.2855], ["Al", "4e", 0, 0.7521, 0.25], ["S", "8f", 0.108, 0.0823, 0.6238], ["S", "8f", 0.1115, 0.2256, 0.0811], ["S", "8f", 0.1297, 0.3946, 0.6373]], "relaxed_in": "r²SCAN", "starting_structure": "a calculated one from the Alexandria database"}, "values": {"band_gap_eV": 1.21, "gap_type": "indirect", "least_direct_gap_eV": 1.35, "band_gap_with_spin_orbit_eV": null}, "ground_state": {"method": "r²SCAN", "program": "dft", "energy_above_hull_meV_per_atom": 84, "band_gap_eV": 0.69, "magnetic_order": "antiferromagnetic"}, "notes_on_the_results": {"notes": ["The remaining notes are on the crystal's structure and ground state.", "In its magnetic order, a distortion strains the crystal by up to 0.2%, which is averaged out in the structure that is given."]}, "run_times": {"this_property": ["HSE06 single point with band energies (40 atoms, 8 k-points, bands at 8 k-points, spin-polarised): 99 s on 32 vCPUs (AMD EPYC)."]}}